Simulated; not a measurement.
{"material": "amorphous SiO₂/largely crystalline HfO₂ with an oxide layer of 75% Sn and 25% Y", "family": "dipole layers between amorphous silica and largely crystalline hafnia", "design": {"dopant": "Sn", "codopant": "Y", "share": 25}, "added_cations_1e14_per_cm2": {"Sn": 5.44, "Y": 1.81}, "method": "Learned potentials made this structure. NEP89 quenched the two films, and PET-MAD relaxed them, and then, with every mass set to 25 u, melted the middle of the stack at 5000 K, held it at 3200 K for 4.5 ps, cooled it to 1400 K in 9 ps and then to 100 K, and relaxed it. r²SCAN at 500 eV (PAW, Γ point, dipole correction) then relaxed it for up to 12 steps, towards 0.12 eV/Å. Atoms tagged 0 stayed where the potentials put them, and those tagged 2 moved as one body. The undoped stacks' and crystalline oxides' values were calculated beforehand in the DFT code, with the same PAW files. A threshold shift is the vacuum step of a blank, which is the same stack with a layer of HfO₂, less this stack's.", "check_against_measurements": "This method missed its check: for six elements, differences between mean shifts were 0.32 V off, where 0.25 was allowed and predicting no change gives 0.44. That supports a large change's direction, and not its size. The other quantities are unchecked. No measured shift was compared for Sn. Measured with Y alone, in other stacks: −0.14 V for 0.1 nm of its oxide, and −0.22 V for 0.7 nm (Zheng et al., IEEE Transactions on Electron Devices, 2022).", "limits": "There is no silicon channel, gate metal or fixed charge, and the layer was put at the interface by hand. The potentials have no explicit long-range electrostatics. PET-MAD's energies favour large dipoles more than r²SCAN's do, so it probably exaggerates differences between layers. The slab's free faces can set its gap. The melt's height is fixed by an assumed volume for each oxide, which the added thickness mostly repeats.", "note": "This is one small glass. Its step scatters from glass to glass by 0.6 to 1.2 V, depending on the layer, so only the mean of many is a prediction. A state's shares are as the DFT code divides it among the atoms, and another division would give other shares.", "zero_of_the_shifts": "The blank only adds HfO₂ to HfO₂, which should shift nothing, yet its vacuum step lies 0.26 ± 0.05 V from that of the stack with no layer, for an unknown cause. So the zero of these shifts is unsure by about that much, and those from the blank were mostly more negative than the measured ones. This layer's mean shift is negative from the blank and positive from the stack with no layer, so the calculation doesn't show which way it moves a threshold.", "threshold_shift_of_all_cells_V": {"mean": -0.056, "standard_error": 0.067, "cells": 123, "mean_from_the_stack_with_no_layer": 0.187}, "left_out_of_the_mean_because": "the gap was under 0.2 eV", "r2SCAN": {"vacuum_step_hafnia_less_silica_eV": -1.181, "slab_gap_eV": 0.036, "highest_filled_state_shares": {"O": 0.8, "Si": 0.01, "Hf": 0.02, "Y": 0.0, "Sn": 0.17}, "lowest_empty_state_shares": {"O": 0.83, "Si": 0.01, "Hf": 0.02, "Y": 0.0, "Sn": 0.14}, "threshold_shift_V": -0.499, "largest_force_left_eV_per_angstrom": 0.121, "dopants": {"Sn": {"effective_coordination_number": 4.76, "oxygen_bond_angstrom": 2.045, "share_of_its_oxygens_on_Si": 0.54, "share_of_its_oxygens_on_Hf": 0.5}, "Y": {"effective_coordination_number": 5.34, "oxygen_bond_angstrom": 2.272, "share_of_its_oxygens_on_Si": 0.58, "share_of_its_oxygens_on_Hf": 0.42}}, "Si_O_Si_bridges": 40, "oxygens_on_one_Si": 16, "O_O_bonds": 0}, "structure_from_the_learned_potentials": {"cell_angstrom": [10.5, 10.5, 29.0], "elements": "O O Si O O Si O Si Si O O O Si O O O O O O O O O O Si O O O O O Si Si O Si Si O O O O Si O O O O Si Si O Si Si Si O O Si Si O Si O O O Si O O O Si O Si O O Si O O O Si O O Hf O O O Hf O Hf O O O O O O Hf O O Hf O O O O O Hf O Hf O Hf O Hf O Hf Hf O Hf Hf Hf O Hf O O Hf O O Hf O Hf O Hf O O O O O O O O Hf Hf O Hf O O O O Hf O Hf O O O O O O Y Y O Sn O Sn O O Sn O O O O Sn Sn O O O O Sn", "tags": "10111001000001111011110001100110010111100010001010000010110100100001101012122121121112211211112112221122221222212121212211221221111211122221121211111111111111111111111", "positions_angstrom": [[6.045, 0.643, 13.56], [4.267, 9.809, 8.624], [1.954, 2.504, 10.162], [0.683, 4.431, 17.543], [10.426, 2.7, 12.756], [1.011, 0.326, 6.577], [6.202, 9.382, 6.704], [5.199, 1.522, 14.605], [4.406, 6.244, 7.046], [1.91, 1.123, 5.476], [3.037, 5.492, 7.436], [6.726, 3.792, 5.016], [10.164, 8.204, 6.464], [1.062, 6.573, 9.999], [6.724, 8.554, 14.391], [2.536, 3.04, 11.585], [8.847, 3.975, 11.112], [7.624, 4.59, 7.434], [2.306, 9.585, 10.414], [8.702, 9.945, 13.17], [3.107, 1.434, 9.623], [0.591, 1.695, 10.26], [8.337, 10.475, 7.694], [10.288, 6.881, 9.006], [7.386, 8.302, 8.743], [1.922, 3.821, 9.17], [8.992, 9.76, 10.294], [5.408, 3.419, 7.298], [9.9, 5.67, 8.0], [1.947, 9.417, 11.992], [7.978, 8.543, 13.184], [10.489, 1.35, 7.282], [3.357, 1.663, 6.002], [1.091, 6.624, 11.645], [8.288, 2.269, 6.363], [0.161, 5.446, 12.263], [2.543, 6.407, 12.374], [2.761, 4.231, 20.082], [8.178, 8.407, 10.21], [9.252, 4.658, 5.512], [2.946, 2.609, 7.283], [0.332, 9.541, 5.851], [3.25, 8.89, 12.809], [2.288, 4.052, 7.612], [7.985, 3.82, 6.044], [8.599, 2.178, 8.998], [7.916, 2.951, 10.27], [4.647, 9.438, 7.083], [2.839, 10.425, 9.138], [0.233, 6.815, 5.829], [1.908, 10.267, 7.801], [6.268, 4.406, 8.287], [8.918, 1.454, 7.601], [4.84, 5.424, 5.68], [5.793, 7.26, 14.97], [10.433, 8.205, 8.078], [0.806, 8.224, 12.042], [6.598, 3.769, 9.725], [7.622, 9.087, 7.358], [9.1, 7.068, 10.106], [4.16, 0.255, 6.23], [5.475, 5.844, 8.254], [9.705, 4.149, 12.516], [4.175, 7.852, 6.836], [10.364, 5.351, 6.468], [8.543, 8.26, 6.305], [1.026, 4.237, 6.611], [3.116, 7.406, 13.542], [2.204, 7.577, 14.846], [4.233, 2.712, 5.086], [7.576, 1.769, 11.331], [5.255, 3.833, 5.701], [8.694, 4.472, 16.444], [6.643, 0.762, 23.923], [6.718, 2.397, 19.75], [6.646, 4.262, 23.933], [1.392, 0.76, 23.924], [0.064, 2.137, 18.477], [2.687, 9.502, 23.555], [7.996, 2.577, 17.935], [7.042, 5.936, 19.881], [9.413, 2.51, 22.164], [2.777, 7.762, 20.062], [6.157, 2.769, 15.116], [3.799, 1.944, 13.984], [9.084, 7.762, 23.976], [6.691, 6.008, 21.972], [4.229, 4.259, 18.739], [5.48, 4.193, 20.344], [6.688, 9.512, 21.966], [1.615, 6.051, 19.657], [8.039, 0.708, 19.624], [0.429, 0.694, 20.452], [5.214, 2.436, 18.367], [6.692, 2.518, 21.97], [7.95, 7.843, 20.033], [9.419, 4.075, 18.461], [1.44, 6.006, 21.972], [2.69, 2.506, 23.558], [6.644, 7.763, 23.925], [6.761, 9.56, 19.841], [7.948, 4.073, 20.013], [7.939, 9.508, 23.55], [4.16, 9.504, 22.164], [0.026, 0.76, 22.45], [7.94, 2.508, 23.554], [5.632, 0.742, 20.434], [7.94, 6.009, 23.557], [2.688, 6.004, 23.559], [0.025, 7.759, 22.451], [3.833, 7.756, 23.982], [3.649, 0.786, 17.762], [3.838, 4.254, 23.984], [7.898, 9.246, 17.91], [5.274, 7.756, 22.454], [0.167, 7.82, 20.318], [4.162, 6.006, 22.171], [9.096, 0.696, 17.871], [1.391, 7.756, 23.927], [0.028, 4.259, 22.454], [8.672, 5.963, 18.577], [1.513, 9.494, 19.782], [9.084, 0.756, 23.975], [9.411, 9.51, 22.158], [5.437, 7.862, 20.267], [3.832, 0.751, 23.977], [1.442, 2.516, 21.97], [2.033, 0.794, 16.556], [0.221, 4.31, 20.217], [3.172, 5.993, 18.241], [4.254, 7.699, 18.605], [5.279, 4.258, 22.458], [0.834, 7.117, 18.098], [1.546, 2.444, 19.857], [4.921, 0.542, 15.96], [4.164, 2.509, 22.17], [1.438, 9.507, 21.968], [9.087, 4.257, 23.978], [5.273, 0.756, 22.452], [5.631, 5.944, 18.467], [9.406, 7.814, 18.506], [1.395, 4.259, 23.932], [1.592, 3.382, 14.836], [9.412, 6.009, 22.168], [9.516, 7.526, 16.336], [2.764, 0.72, 19.608], [0.024, 9.681, 18.205], [9.71, 0.717, 11.665], [1.234, 8.514, 16.442], [4.609, 6.912, 13.953], [8.014, 2.717, 15.746], [8.824, 7.232, 13.561], [1.161, 2.686, 16.602], [2.842, 9.182, 17.938], [5.351, 9.732, 18.289], [6.403, 9.696, 16.473], [7.758, 0.613, 16.236], [5.269, 8.001, 16.36], [9.828, 1.834, 16.077], [1.369, 0.294, 12.674], [1.952, 2.27, 13.276], [5.975, 0.383, 11.579], [2.787, 2.765, 17.98], [6.737, 6.036, 15.29], [8.826, 4.397, 13.88], [7.287, 8.311, 11.639], [8.724, 6.053, 15.171]]}, "structure_after_r2SCAN": {"cell_angstrom": [10.5, 10.5, 29.0], "elements": "O O Si O O Si O Si Si O O O Si O O O O O O O O O O Si O O O O O Si Si O Si Si O O O O Si O O O O Si Si O Si Si Si O O Si Si O Si O O O Si O O O Si O Si O O Si O O O Si O O Hf O O O Hf O Hf O O O O O O Hf O O Hf O O O O O Hf O Hf O Hf O Hf O Hf Hf O Hf Hf Hf O Hf O O Hf O O Hf O Hf O Hf O O O O O O O O Hf Hf O Hf O O O O Hf O Hf O O O O O O Y Y O Sn O Sn O O Sn O O O O Sn Sn O O O O Sn", "tags": "10111001000001111011110001100110010111100010001010000010110100100001101012122121121112211211112112221122221222212121212211221221111211122221121211111111111111111111111", "positions_angstrom": [[6.1, 0.299, 13.163], [4.267, 9.809, 8.624], [1.934, 2.48, 10.09], [0.731, 4.368, 17.443], [10.49, 2.635, 12.655], [1.011, 0.326, 6.577], [6.202, 9.382, 6.704], [5.288, 1.284, 14.168], [4.406, 6.244, 7.046], [1.91, 1.123, 5.476], [3.037, 5.492, 7.436], [6.726, 3.792, 5.016], [10.164, 8.204, 6.464], [1.07, 6.52, 9.942], [6.795, 8.374, 14.329], [2.456, 3.116, 11.482], [9.037, 4.038, 10.9], [7.624, 4.59, 7.434], [2.291, 9.549, 10.353], [8.806, 9.781, 13.113], [3.122, 1.429, 9.615], [0.614, 1.584, 10.204], [8.337, 10.475, 7.694], [10.288, 6.881, 9.006], [7.386, 8.302, 8.743], [1.832, 3.796, 9.132], [8.49, 9.968, 10.386], [5.408, 3.419, 7.298], [9.9, 5.67, 8.0], [2.029, 9.343, 11.931], [8.002, 8.422, 13.103], [10.489, 1.35, 7.282], [3.357, 1.663, 6.002], [1.171, 6.563, 11.573], [8.288, 2.269, 6.363], [0.275, 5.393, 12.256], [2.668, 6.335, 12.16], [2.7, 3.975, 19.675], [8.073, 8.408, 10.211], [9.252, 4.658, 5.512], [2.946, 2.609, 7.283], [0.332, 9.541, 5.851], [3.366, 8.808, 12.671], [2.288, 4.052, 7.612], [7.985, 3.82, 6.044], [8.599, 2.178, 8.998], [7.985, 3.018, 10.232], [4.647, 9.438, 7.083], [2.842, 10.426, 9.117], [0.233, 6.815, 5.829], [1.908, 10.267, 7.801], [6.268, 4.406, 8.287], [8.918, 1.454, 7.601], [4.84, 5.424, 5.68], [5.837, 7.026, 14.799], [10.433, 8.205, 8.078], [0.878, 8.156, 12.008], [6.627, 3.789, 9.735], [7.622, 9.087, 7.358], [9.172, 7.229, 10.154], [4.16, 0.255, 6.23], [5.475, 5.844, 8.254], [9.805, 4.094, 12.347], [4.175, 7.852, 6.836], [10.364, 5.351, 6.468], [8.543, 8.26, 6.305], [1.026, 4.237, 6.611], [3.261, 7.294, 13.342], [2.353, 7.43, 14.648], [4.233, 2.712, 5.086], [7.71, 1.902, 11.394], [5.255, 3.833, 5.701], [8.885, 4.221, 16.102], [6.542, 0.52, 23.492], [6.622, 2.176, 19.349], [6.545, 4.02, 23.502], [1.29, 0.518, 23.492], [0.019, 1.994, 18.042], [2.586, 9.261, 23.123], [7.944, 2.393, 17.54], [6.942, 5.756, 19.468], [9.312, 2.268, 21.733], [2.657, 7.484, 19.584], [6.26, 2.539, 14.606], [3.935, 1.776, 13.519], [8.983, 7.52, 23.544], [6.59, 5.767, 21.54], [4.17, 4.02, 18.311], [5.393, 3.939, 19.904], [6.586, 9.27, 21.535], [1.532, 5.691, 19.191], [7.96, 0.494, 19.208], [0.336, 0.47, 19.988], [5.148, 2.193, 17.913], [6.591, 2.277, 21.538], [7.871, 7.64, 19.632], [9.304, 3.887, 18.183], [1.338, 5.764, 21.54], [2.588, 2.264, 23.126], [6.542, 7.521, 23.493], [6.665, 9.351, 19.444], [7.86, 3.883, 19.635], [7.838, 9.267, 23.118], [4.058, 9.263, 21.733], [-0.076, 0.518, 22.018], [7.839, 2.266, 23.122], [5.539, 0.526, 20.0], [7.839, 5.767, 23.125], [2.587, 5.762, 23.128], [-0.076, 7.517, 22.019], [3.732, 7.514, 23.55], [3.623, 0.567, 17.365], [3.736, 4.013, 23.552], [7.843, 9.038, 17.501], [5.172, 7.515, 22.022], [0.07, 7.629, 19.844], [4.061, 5.765, 21.739], [9.04, 0.487, 17.501], [1.29, 7.514, 23.495], [-0.073, 4.018, 22.023], [8.583, 5.774, 18.154], [1.466, 9.26, 19.374], [8.983, 0.515, 23.544], [9.31, 9.268, 21.727], [5.358, 7.624, 19.796], [3.731, 0.509, 23.546], [1.341, 2.274, 21.539], [1.993, 0.562, 16.122], [0.127, 4.046, 19.857], [3.102, 5.72, 17.806], [4.164, 7.42, 18.158], [5.178, 4.017, 22.026], [0.771, 6.947, 17.682], [1.501, 2.188, 19.482], [4.921, 0.347, 15.517], [4.063, 2.267, 21.739], [1.337, 9.265, 21.536], [8.986, 4.015, 23.546], [5.172, 0.515, 22.02], [5.56, 5.685, 18.035], [9.319, 7.632, 18.13], [1.294, 4.017, 23.501], [1.792, 3.329, 14.676], [9.311, 5.767, 21.736], [9.6, 7.32, 15.97], [2.704, 0.494, 19.193], [-0.025, 9.488, 17.777], [9.818, 0.686, 11.691], [1.23, 8.564, 16.007], [4.749, 6.74, 13.67], [8.052, 2.525, 15.382], [8.799, 7.058, 13.318], [1.115, 2.494, 16.284], [2.792, 8.985, 17.538], [5.291, 9.61, 17.871], [6.362, 9.525, 16.116], [7.737, 0.435, 15.874], [5.218, 7.765, 16.12], [9.85, 1.628, 15.634], [1.433, 0.207, 12.637], [2.055, 2.186, 13.123], [6.446, 0.266, 11.199], [2.715, 2.526, 17.587], [6.797, 5.818, 15.122], [8.774, 4.257, 13.592], [7.184, 8.247, 11.616], [8.766, 5.837, 14.892]]}, "run_times": ["melt and quench of 2 cells with the learned potential PET-MAD, 64 runs (167 atoms): 2,192 to 5,399 s each on 4 vCPUs (AMD EPYC, Intel Xeon).", "r²SCAN relaxation, 127 runs (167 atoms): 117 to 1,279 s each on 16 vCPUs (AMD EPYC, Intel Xeon).", "HSE06 single point, 4 runs (167 atoms): 496 to 995 s each on 16 vCPUs (AMD EPYC, Intel Xeon)."]}